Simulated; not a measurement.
{"formula": "Mn6VO12", "space_group": "R-3", "property": "orbital make-up of the electronic states", "method": {"name": "r²SCAN+U (U = 1.7 eV on Mn and 1 eV on V), with Löwdin's projections of the states", "program": "our DFT code", "known_error": "In our tests on eleven compounds of Cr to Ni, VASP's U, which acts on other orbitals than our DFT code's, gave the d states 1 to 9 points more of the valence edge, in one made the lowest empty state another band's, and moved the d states' centre up by up to 0.4 eV and the anion's p down by up to 0.6 in the five where those were compared, while another choice of orbitals often changes a share by 10 to 60% of itself."}, "notes": ["Our DFT code projects the states on free atoms' orbitals, made orthogonal by Löwdin's method, and our own script averages over energy, so counts and shares are approximate.", "A shell's centre is the mean energy of the middle 80% of its filled states, over all its element's atoms, and its marks are the means around their 10% and 90% points. Its count includes its share of the bonds, so a formally empty shell has one too.", "What a shell has below the lowest energy that is counted, as in the 2s bands of N, O and F, is left out, so its count can be short.", "Energies are from the Fermi level, and states are counted down to −12 eV. A shell may have gaps between its marks, so its centre is a mean and needn't be a level. Weight in a distant band can pull a mark far out, and the centre too.", "The U lowers the filled states of the shell that it acts on and raises the empty ones, so these figures depend on its size.", "Densities of states are of both spins, and are converged to about 5%, except beside narrow peaks and in dips. Those at the Fermi level are averaged over about 0.1 eV, so beside a steep edge they take in its tail.", "The rest of the states lies in shells that aren't named, such as most elements' outer s, or in no orbital, as between the atoms. Most metals' empty p shells aren't projected on, so their neighbours' counts and shares take in part of that weight.", "The remaining notes are on the crystal's structure and ground state.", "r²SCAN+U can choose the wrong magnetic order, or give one to a crystal that really has none."], "caution": "The crystal's structure or ground state is in some doubt; see the notes after the results.", "values": {"filled_shells": {"Mn 3d": {"electrons_per_atom": 4.9, "centre_eV": -3.91, "lower_mark_eV": -6.3, "upper_mark_eV": -1.3}, "V 3d": {"electrons_per_atom": 2.8, "centre_eV": -4.47, "lower_mark_eV": -6.3, "upper_mark_eV": -1.4}, "O 2p": {"electrons_per_atom": 5.0, "centre_eV": -3.78, "lower_mark_eV": -6.2, "upper_mark_eV": -1.3}}, "states_at_the_fermi_level_per_eV_per_atom": 0.3, "mean_states_per_eV_per_atom_in_ranges_from_the_fermi_level": {"−1.5 to 0 eV": 0.38, "−0.3 to 0 eV": 0.28, "0 to 0.3 eV": 0.17, "0 to 1.5 eV": 0.18}, "shares_at_the_fermi_level_percent": {"O 2p": 61, "Mn 3d": 33, "V 3d": 4, "the rest": 3}, "states_at_the_fermi_level_per_eV_per_atom_of_its_element": {"Mn 3d": 0.31, "V 3d": 0.21, "O 2p": 0.29}}, "structure": {"cell": {"a": 8.865, "c": 8.287}, "sites": [["Mn", "18f", 0.0358, 0.2554, 0.6503], ["V", "3a", 0, 0, 0], ["O", "18f", 0.0094, 0.1806, 0.8762], ["O", "18f", 0.0118, 0.2139, 0.3897]], "relaxed_in": "r²SCAN+U (U = 1.7 eV on Mn and 1 eV on V)", "starting_structure": "a calculated one from the Alexandria database"}, "ground_state": {"method": "r²SCAN+U", "program": "our DFT code", "energy_above_hull_meV_per_atom": 92, "magnetic_order": "ferromagnetic", "kind_of_order_is_decided_in_this_method": false}, "notes_on_the_results": {"notes": ["Within 1.5 eV of the Fermi level the density of states, per eV and atom and averaged over about 0.1 eV, is highest (0.62) at the lower end of that range. Within 1.5 eV of the Fermi level it is lowest (0.021) at +0.35 eV.", "The remaining notes are on the crystal's structure and ground state.", "The search of magnetic orders also led to another form, with space group P-1 and 9.98 Å³ per atom, which is 7 meV per atom lower, and which the energy above the hull doesn't count.", "The V ions lie on a symmetry axis and, by a rough count from the net moment, may have their d level partly filled, and no run started from a Jahn–Teller distortion that alternates from ion to ion. So r²SCAN+U could have missed a gap that needs such a distortion, or an order of the orbitals or charges.", "The electrons with a U may settle in several states, and this is the lowest that a search found in this cell.", "The crystal comes out as a metal with its U, which suits insulators: a U favours moments, and an order of charges or orbitals that would open a gap can be missed."]}, "run_times": {"this_property": ["Our DFT code, r²SCAN+U single point with density of states (19 atoms, 7×7×7 k-mesh, 12×12×12 k-mesh for the density of states, spin-polarised): 91 s on 16 vCPUs (AMD EPYC)."]}}